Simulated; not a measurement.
{"formula": "Rb3VO(CO3)(O2)2", "space_group": "Cm", "property": "band gap under pressure", "method": {"name": "r²SCAN, from cells of slightly less and more volume with the shape and atoms relaxed, at 0 K", "program": "dft", "known_error": "In our tests of r²SCAN on nine mostly stiff crystals without moments, the gap's dE/d ln V was on average 1.0 eV from the measured one and its dE/dP 7 meV per GPa, though a soft crystal's error per GPa can be many times that."}, "notes": ["The remaining notes are on the crystal's structure and ground state.", "In a chromate or an alkali metal's vanadate, the gap in r²SCAN can be too wide, as four were by 15 to 23% in our tests."], "caution": "Some of these results are doubtful; see the notes after them.", "values": {"gap_slope_with_pressure_meV_per_GPa": 19.7, "gap_slope_with_log_volume_eV": -0.56, "least_direct_gap_slope_with_log_volume_eV": -0.78, "hydrostatic_bulk_modulus_GPa": 28.3}, "structure": {"cell": {"a": 9.122, "b": 9.632, "c": 5.845, "beta": 122.93}, "sites": [["Rb", "2a", 0, 0, 0], ["Rb", "4b", 0.0328, 0.282, 0.5473], ["V", "2a", 0.4025, 0, 0.9114], ["C", "2a", 0.7346, 0, 0.252], ["O", "2a", 0.2982, 0, 0.581], ["O", "2a", 0.6387, 0, 0.3513], ["O", "2a", 0.6465, 0, 0.9827], ["O", "2a", 0.8986, 0, 0.3937], ["O", "4b", 0.2925, 0.1334, -0.0013], ["O", "4b", 0.4251, 0.199, 0.9722]], "relaxed_in": "r²SCAN", "starting_structure": "a calculated one from the Open Quantum Materials Database"}, "ground_state": {"method": "r²SCAN", "program": "dft", "energy_above_hull_meV_per_atom": 51, "band_gap_eV": 2.67, "magnetic_order": "none"}, "notes_on_the_results": {"notes": ["With 2% less and more volume (steps of 0.02 in ln V), and the shape and atoms relaxed, the pressure changes by +0.60 and −0.53 GPa, which is a bulk modulus of 28.3 GPa. Each 1% of volume changes a by 0.48%, b by 0.30% and c by 0.32%, and the angles too.", "The r²SCAN gap changes by +12 meV when squeezed and by −10 meV when stretched, so dE/d ln V is −0.56 eV and dE/dP is 19.7 meV per GPa.", "The least direct gap changes by +16 meV when squeezed and by −15 meV when stretched, so its dE/d ln V is −0.78 eV and its dE/dP is 27.4 meV per GPa.", "A slope of under 1 eV in the volume is within the method's error, so even its sign is unsure."]}, "run_times": {"this_property": ["r²SCAN relaxation in a fixed cell, 7 runs (13 atoms, 180 k-points): from 13 s (3 steps) to 27 s (6 steps) on 16 vCPUs (AMD EPYC), summing to 2.4 min.", "r²SCAN single point with band energies, 3 runs (13 atoms, 45 k-points): from 16 s (bands at 44 k-points) to 18 s (bands at 61 k-points) on 4 vCPUs (AMD EPYC), summing to 50 s.", "Together these used 41 vCPU-minutes."]}}